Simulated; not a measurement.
{"formula": "LiIn2VCl5", "space_group": "Cmc2_1", "property": "refractive index and optical absorption", "method": {"name": "r²SCAN+U+rVV10 by independent particles, moved to HSE06's gap, without excitons, local fields, phonons or spin–orbit coupling", "program": "dft", "known_error": "We have no test on magnets, and in our tests on 54 other crystals with direct gaps over 1.2 eV, it missed the refractive index measured below the gap by 3% on average."}, "notes": ["In a magnet one shift for all transitions is crude, and those within an ion's own shell, which colour many such crystals, are missing.", "Spin–orbit coupling, which is left out, may change the gap and this spectrum.", "HSE06 can hold up moments and open a false gap in a compound that is really a metal, as many with one d electron or a mixed valence are.", "The onsets share the error of HSE06's gap. In our tests on 44 magnetic insulators of 3d metals, HSE06 missed the measured gap, mostly an edge of absorption, by 0.7 eV on average, and was usually too wide.", "Coordinates of k are in the reciprocal axes of the conventional cell.", "The remaining notes are on the crystal's structure and ground state.", "In our tests on five chlorides and bromides, the gap in r²SCAN with a U was up to 1.5 eV too narrow.", "r²SCAN+U+rVV10 can choose the wrong magnetic order, or give one to a crystal that really has none."], "caution": "The crystal's structure or ground state is in some doubt; see the notes after the results.", "structure": {"cell": {"a": 3.781, "b": 17.667, "c": 13.37}, "sites": [["Li", "4a", 0, 0.0593, 0], ["In", "4a", 0, 0.3684, 0.1398], ["In", "4a", 0, 0.3968, 0.7776], ["V", "4a", 0, 0.2915, 0.4277], ["Cl", "4a", 0, -0.0026, 0.1505], ["Cl", "4a", 0, 0.1507, 0.4508], ["Cl", "4a", 0, 0.1903, 0.0523], ["Cl", "4a", 0, 0.2222, 0.8057], ["Cl", "4a", 0, 0.4344, 0.3986]], "relaxed_in": "r²SCAN+U+rVV10 (U = 1 eV on V)", "starting_structure": "a calculated one from the Alexandria database"}, "values": {"refractive_index_at_long_wavelengths": 2.07, "electronic_permittivity": 4.28, "refractive_index_at_589_nm": 2.21, "refractive_index_at_589_nm_by_polarisation": {"along a": 2.38, "along b": 2.13, "along c": 2.13}, "birefringence_at_long_wavelengths": 0.103, "birefringence_at_589_nm": 0.252, "abbe_number": null, "onset_of_direct_absorption_at_1_per_μm_eV": 2.23, "onset_above_band_gap_eV": 0.05, "onset_of_direct_absorption_at_10_per_μm_eV": 4.08, "direct_absorption_at_589_nm_per_μm": 0, "efficiency_of_an_ideal_solar_cell_0.5_μm_thick_by_direct_absorption_percent": 15.0}, "ground_state": {"method": "r²SCAN+U+rVV10", "program": "dft", "energy_above_hull_meV_per_atom": 41, "magnetic_order": "ferromagnetic", "kind_of_order_is_decided_in_this_method": false}, "notes_on_the_results": {"notes": ["Every transition is moved up by 0.54 eV, which makes the least direct gap 2.23 eV, as in HSE06. The band gap in HSE06 is 2.19 eV, and without a phonon or the flip of a spin nothing is absorbed between the two.", "The transition across r²SCAN+U+rVV10's least direct gap, at the zone-boundary point k = (0.5, 0.5, 0), is weak: its Kane energy 2|p|²/m is 0.74 eV, as a mean over polarisations (2.2 along a, 0.04 along b and 0.00 along c). The first transition at that point whose mean Kane energy is 1 eV or more lies 0.51 eV higher.", "Some polarisation reaches 1 per μm at 2.23 eV, and at 3.14 eV all of them do, a spread of 0.91 eV. By axis, it is first reached at 2.23 eV along a, 3.14 eV along b and 3.01 eV along c.", "Up to 9 eV, the mean ε₂, smoothed by 0.1 eV, has peaks of 4.3 at 5.2 eV, 4.1 at 6.2 eV and 4.7 at 7.3 eV.", "The mean index rises by 0.0850 from 656 to 486 nm, for an Abbe number of 14.3, which doesn't count, since the crystal absorbs at or near those wavelengths.", "Sunlight (AM1.5G) offers 10.9 mA/cm² above the band gap of 2.19 eV, of which a film 500 nm thick on a mirror, with no reflection at its front, absorbs 8.7. With only the radiative loss of a perfect absorber with that gap, a film's efficiency would be 15.0%.", "The remaining notes are on the crystal's structure and ground state.", "The magnetic order is undecided, since the lowest states are too close to rank with confidence.", "The gap depends on the order: in r²SCAN+U+rVV10 and on the same k-points, another state, with opposed spins and no net moment, has a gap that is 0.11 eV wider."]}, "run_times": {"this_property": ["HSE06 single point with band energies (18 atoms, 20 k-points, bands at 3 k-points, spin-polarised): 2.1 min on 16 vCPUs (Intel Xeon).", "r²SCAN+U+rVV10 single point with independent-particle optics (18 atoms, 120 k-points, 60-point k-mesh for the optics, 172 bands, k·p interpolation between the k-points, spin-polarised): 76 s on 16 vCPUs (Intel Xeon).", "r²SCAN+U+rVV10 single point with independent-particle optics (18 atoms, 120 k-points, 1 k-point for the optics, 42 empty bands, spin-polarised): 1.7 min on 16 vCPUs (Intel Xeon).", "Together these used 81 vCPU-minutes."]}}